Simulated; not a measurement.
{"formula": "GeRuSe", "space_group": "Pmn2_1", "property": "effective masses", "method": {"name": "r²SCAN without spin–orbit coupling or phonons, as the bare bands' conductivity masses, averaged over each edge's carriers at 300 K", "program": "Our DFT code and BoltzTraP2 26.3.1", "known_error": "We have no test on the edges of a gap that may lie between d levels, whose masses depend strongly on the functional."}, "notes": ["A carrier's mass is the harmonic mean over directions.", "The distance to the next band is the least at one k-point, among the states within 0.1 eV of the edge.", "Coordinates of k are in the reciprocal axes of the conventional cell."], "caution": "Some of these results are doubtful; see the notes after them.", "structure": {"cell": {"a": 3.025, "b": 5.504, "c": 6.245}, "sites": [["Ge", "2a", 0, 0.0681, 0], ["Ru", "2a", 0, 0.2595, 0.348], ["Se", "2a", 0, 0.4218, 0.728]], "relaxed_in": "r²SCAN", "starting_structure": "a calculated one from the Alexandria database"}, "values": {"electron_mass_mₑ": 0.83, "electron_masses_by_direction_mₑ": {"along b": 0.54, "along a": 0.72, "along c": 2.7}, "electron_density_of_states_mass_mₑ": 1.6, "effective_density_of_conduction_states_at_300_K_per_cm3": 5.3e+19, "conduction_bottom_at": "near k = (0.22, 0, 0)", "distance_to_the_next_conduction_band_eV": 0.23, "hole_mass_mₑ": 1.3, "hole_masses_by_direction_mₑ": {"along c": 1.1, "along b": 1.1, "along a": 1.6}, "hole_density_of_states_mass_mₑ": 3.7, "effective_density_of_valence_states_at_300_K_per_cm3": 1.8e+20, "valence_top_at": "near k = (0.18, 0, 0.45)", "distance_to_the_next_valence_band_eV": 0.0}, "ground_state": {"method": "r²SCAN", "program": "our DFT code", "energy_above_hull_meV_per_atom": 34, "magnetic_order": "none"}, "repeats": [{"of": "a calculation of effective masses", "report": ["Carrier masses, on the structure that our DFT code relaxed, by BoltzTraP2 on VASP's bands in r²SCAN without spin–orbit coupling, whose gap is 0.71 eV. They are averaged over the carriers in all of a band edge's valleys at 300 K, with one relaxation time. Below, k is in the reciprocal axes of the conventional cell.", "Electrons, whose edge lies at a point near k = (0.22, 0, 0): 0.54 mₑ along b, 0.72 along a and 2.71 along c, with a harmonic mean of 0.83. Their density-of-states mass, with all bands and valleys, is 1.64 mₑ. At the edge's own wavevector, the next band lies 0.47 eV higher. Among the states within 0.1 eV of the edge, that vertical distance falls to about 0.23 eV.", "Holes, whose edge lies at a point near k = (0.18, 0, 0.45): 1.10 mₑ along c, 1.15 along b and 1.64 along a, with a harmonic mean of 1.26. Their density-of-states mass, with all bands and valleys, is 3.68 mₑ. At the edge's own wavevector, the next band lies 0.04 eV lower. Among the states within 0.1 eV of the edge, that vertical distance falls to zero.", "Each run chooses its own uniform k-mesh, which here has 500 points, so part of any difference from another run may be the mesh's."], "run_times": {"this_calculation": ["BoltzTraP2, band interpolation and Boltzmann transport (6 atoms, 6 bands, 612 irreducible k-points): 44 s on 4 vCPUs (AMD EPYC)."]}}], "notes_on_the_results": {"notes": ["HSE06 puts the valence top at zone-boundary point k = (0.5, 0, 0.5), so the holes' masses may differ from these.", "The remaining notes are on the crystal's structure and ground state.", "At its size, the gap in r²SCAN is typically 20 to 40% too narrow, by our tests, and can be under half the real one."]}, "run_times": {"this_property": ["Our DFT code, r²SCAN single point with band energies, 6 runs (6 atoms, 224 k-points): from 15 s (bands at 2 k-points) to 32 s (bands at 320 k-points) on 4 vCPUs (AMD EPYC), summing to 2.4 min.", "BoltzTraP2, band interpolation and Boltzmann transport (6 atoms, 6 bands, 607 irreducible k-points): 8 s on 4 vCPUs (AMD EPYC).", "Together these used 10 vCPU-minutes."]}}